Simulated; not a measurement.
{"formula": "PrZnGa", "space_group": "P6_3/mmc", "property": "optical response and colour of a metal", "method": {"name": "r²SCAN", "program": "our DFT code", "known_error": "In our tests on 21 metals, its reflectance near 633 nm missed the measured one by 4 percentage points in the median, but by 19 to 28 in copper, TiN and AuAl₂, and in an earlier test by 38 in VN."}, "notes": ["The spectrum is that of independent particles, without local fields or spin–orbit coupling. The free electrons' damping isn't calculated, but taken as 0.1 eV. The transitions between bands are smeared by 0.1 eV, and their lifetimes, which would smooth peaks and dips, are left out.", "A reflectance is a flat surface's at normal incidence, and the colour is that of its mirror reflection in daylight. They and ε are means over polarisations. The film is free-standing and has that mean ε, and the sunlight is AM1.5G. The sphere is far smaller than the wavelength, and a value for a range is a mean over photon energy. The dip is the lowest clear local minimum from 390 to 750 nm, and its place is only rough.", "The 4f electrons of Pr are held in the core, so every transition from or to them is missing.", "The lowest plasmon is taken as the first energy at which ε₁ rises through zero with an ε₂ under 2, or under 5 if that zero is sharp. The strongest peak of energy loss can lie far higher. Over 8 eV ε₁ often grazes zero, so the plasmon can be many eV wide, and another zero could have counted. Its energy hasn't been tested against measurement.", "The remaining notes are on the crystal's structure and ground state.", "A real form can lie above another if it is made at high pressure or temperature. DFT can also misrank two forms, as r²SCAN puts rutile above anatase, and hcp Co above bcc.", "Pr is calculated as trivalent, with its 4f electrons held in the core, so their moment and levels are left out. Its PAW file is pslibrary's, regenerated with an added f projector that was set by agreement with VASP."], "caution": "The crystal's structure or ground state is in some doubt; see the notes after the results.", "values": {"unscreened_plasma_energy_of_free_electrons_eV": 3.25, "least_unscreened_plasma_energy_over_polarisations_eV": 2.06, "polarisation_of_plasmon_and_onset": "across c", "lowest_plasmon_eV": 12.98, "interband_onset_eV": null, "reflectance_percent": {"450 nm": 36, "550 nm": 42, "633 nm": 46, "650 nm": 47}, "permittivity_at_633_nm": {"ε1": -0.07, "ε2": 13}, "dip_in_reflectance": {"wavelength_nm": 460, "reflectance_percent": 36}, "interband_ε2": {"0.5 eV": 103, "0.75 eV": 30, "1 eV": 23, "1.25 eV": 24, "1.5 eV": 19, "2 eV": 13, "3 eV": 13, "5 eV": 11}, "plasmonic_quality_−ε1/ε2_at_633_nm": 0.01, "colour_CIELAB": {"L*": 71, "a*": 2, "b*": 6, "C*": 6}, "sunlight_absorbed_by_an_opaque_piece_percent": 48, "daylight_through_a_10_nm_film_percent": 38, "width_of_hyperbolic_range_eV": 0.0, "absorption_of_a_small_sphere_in_water_um2_per_um3": {"400 to 700 nm": 17, "700 to 1350 nm": 7.2}, "mean_interband_ε2_from_800_to_2500_nm": 33}, "structure": {"cell": {"a": 4.451, "c": 7.843}, "sites": [["Pr", "2a", 0, 0, 0], ["Zn", "2c", "1/3", "2/3", 0.25], ["Ga", "2d", "1/3", "2/3", 0.75]], "relaxed_in": "r²SCAN", "starting_structure": "a calculated one from the Materials Project"}, "ground_state": {"method": "r²SCAN", "program": "our DFT code", "energy_above_hull_meV_per_atom": 17, "magnetic_order_without_4f_moments": "none"}, "repeats": [{"of": "a metal's optical spectrum", "report": ["Where the record gives no value, any figure that this repeat has for it isn't a value either.", "Optical spectrum by independent particles, in VASP with r²SCAN, on the structure that r²SCAN relaxed in our DFT code, without local fields or spin–orbit coupling. It takes from our DFT code what the highest bands add to ε₁. The free electrons' damping isn't calculated, but taken as 0.1 eV. VASP smears the transitions by 0.18 eV, against 0.1 in our DFT code, so more of the lowest ones' absorption can show at 0.5 eV.", "The free electrons' plasma energy is 3.33 eV (3.7 across c and 2.4 along c). The plasmon is given for light polarised across c, where the crystal conducts best. That polarisation's ε₁ first rises through zero at 0.96 eV, but with an ε₂ of 23 that is too damped to count as a plasmon. The lowest zero that is sharp, or has little loss, is the plasmon at 12.98 eV.", "The transitions between bands give a mean ε₂ of 80 at 0.5 eV, 24 at 1 eV, 13 at 2 eV, 13 at 3 eV and 10 at 5 eV. Up to 8 eV, it has peaks of 80 at 0.5 eV and 15 at 3.8 eV. For light polarised across c, their ε₂ is already over 1 at 0.3 eV, the lowest energy that is looked at, so no onset is given. A clear window, in which it stays under 1 just above the plasmon, is looked for only where the plasmon lies under 5 eV.", "At 633 nm (1.96 eV) the mean ε is 0.54 + 13i, which carries no surface plasmon at this wavelength, so that the quality −ε₁/ε₂ counts as 0, and a flat surface reflects 45%, as a mean over polarisations. By axis, ε is 1.2 + 11i across c and −0.85 + 17i along c. By axis it reflects 42% across c and 52% along c, a contrast of 10 points.", "It reflects 38% at 450 nm, 42% at 550 nm and 46% at 650 nm, with a dip to 37% at 466 nm. In daylight that is a lightness L* of 71, with a* = 3 (red is positive and green negative) and b* = 4 (yellow is positive and blue negative), for a chroma of 5.", "An opaque piece absorbs 48% of sunlight (AM1.5G), and a free film 10 nm thick, with its ε averaged over directions, would pass 37% of daylight.", "A sphere of it in water, far smaller than the wavelength, has a cross-section for absorption, in μm² for each μm³, of 17 from 400 to 700 nm and 7.3 from 700 to 1350 nm, as means over photon energy. It has no strong, clear peak between 0.5 and 5 eV, but rises to 55 by 5 eV. The sphere's plasmon needs ε₁ near −3.5 and a small ε₂.", "From 800 to 2500 nm the transitions between bands give a mean ε₂ of 32. Within that range their ε₂ is 80 at 0.5 eV, 36 at 0.75 eV, 24 at 1 eV, 23 at 1.25 eV and 19 at 1.5 eV.", "From 3.19 eV to 4.01 eV, ε₁ is negative for one polarisation and positive for another, and that is the widest of several such stretches. But to count as hyperbolic it has to be larger in size than ε₂ in both, and no such range is 0.05 eV wide. Within that stretch it comes nearest at 3.78 eV, where ε is 3.1 + 17i across c and −2.1 + 12i along c.", "These values are from the mean of the spectra on several k-meshes, whose plasma energies are 3.3, 3.4 and 3.4 eV.", "The f projector that our DFT code uses for Pr was set by agreement with VASP, so the two codes aren't wholly independent here."]}], "notes_on_the_results": {"notes": ["The free electrons' plasma energy is 3.25 eV (3.7 across c and 2.1 along c). The plasmon is given for light polarised across c, where the crystal conducts best. That polarisation's ε₁ first rises through zero at 0.92 eV, but with an ε₂ of 19 that is too damped to count as a plasmon. The lowest zero that is sharp, or has little loss, is the plasmon at 12.98 eV.", "Up to 8 eV, the mean ε₂ of the transitions between bands has local peaks of 107 at 0.5 eV and 15 at 3.8 eV. For light polarised across c, the ε₂ of the transitions between bands is already over 1 at 0.3 eV, the lowest energy that is looked at, so no onset is given. A clear window, in which it stays under 1 just above the plasmon, is looked for only where the plasmon lies under 5 eV.", "At 633 nm, by axis, ε is 0.70 + 11i across c and −1.6 + 18i along c. Depending on the polarisation, it reflects 42% across c and 54% along c, a contrast of 11 points by the unrounded values.", "Between 0.5 and 5 eV, a small sphere of it in water absorbs with its most prominent peak at 2.48 eV, where its cross-section for each volume is 20 μm² per μm³ and ε is −0.63 + 9.1i for the polarisation that absorbs most. By 5 eV that cross-section has risen further, to 54. The sphere's plasmon needs ε₁ near −3.5 and a small ε₂.", "From 3.23 eV to 4.06 eV, ε₁ is negative for one polarisation and positive for another, and that is the widest of several such stretches. But to count as hyperbolic it has to be larger in size than ε₂ in both, and no such range is 0.05 eV wide. Within that stretch it comes nearest at 3.81 eV, where ε is 3.1 + 17i across c and −2.0 + 12i along c.", "The remaining notes are on the crystal's structure and ground state.", "The crystal lies 17 meV per atom above another structure of this formula, one built by analogy with a form of ErZnGa, in space group P6_3mc."]}, "run_times": {"this_property": ["Our DFT code, r²SCAN single point with independent-particle optics (6 atoms, 600 k-points, 49 empty bands): 11 min on 4 vCPUs (AMD EPYC)."]}}